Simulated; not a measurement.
{"formula": "Mo2N", "space_group": "I4_1/amd", "property": "relaxed structure and ground state", "method": {"name": "vdW-DF2", "program": "VASP 6.6.1", "in_general": "The crystal is relaxed with density functional theory in VASP, a plane-wave PAW code, using vdW-DF2, a nonlocal van der Waals functional, with spin. DFT starts from a learned potential's guess (PET-MAD or PET-OMat) where that lies near the starting structure, and from the starting structure too where the guess goes far. A few collinear magnetic orders are tried wherever a moment survives, and the relaxation keeps the starting symmetry unless such an order lowers it. All this is at 0 K, for perfectly ordered crystals, without zero-point energy, spin–orbit coupling or a Hubbard U. VASP gives the energies, forces and stresses, and our own optimiser moves the atoms and the cell, with the stress corrected for the finite cutoff."}, "values": {"volume_Å3_per_atom": 12.93, "density_g_per_cm3": 8.82, "formation_energy_eV_per_atom": -0.185, "band_gap_eV": 0.0, "magnetic_order": "none"}, "structure": {"origin_choice": 2, "cell": {"a": 4.358, "c": 8.168}, "sites": [["Mo", "8e", 0, 0.25, 0.1388], ["N", "4a", 0, 0.75, 0.125]], "relaxed_in": "vdW-DF2", "starting_structure": "a measured one from the Crystallography Open Database", "before_relaxation": {"space_group": "I4_1/amd", "origin_choice": 2, "cell": {"a": 4.2, "c": 8}, "sites": [["Mo", "8e", 0, 0.25, 0.133], ["N", "4a", 0, 0.75, 0.125]]}}, "measured": ["Measured at an unlisted temperature: a = 4.200 Å and c = 8.000 Å (Monatshefte für Chemie 101, 127, 1970; COD 1541975). The relaxed volume is 9.9% larger. In the measured cell, the relaxed fractional coordinates put every atom within 0.05 Å of its measured place."], "notes_on_the_results": {"notes": ["Relaxed Mo₂N: space group I4_1/amd, 6 atoms in the primitive cell, 12.93 Å³ per atom, 8.82 g/cm³", "Neighbours: Mo has 3 N (1 at 2.15 and 2 at 2.18 Å) and 12 Mo at 2.84 to 3.14 Å. N has 6 Mo (2 at 2.15 and 4 at 2.18 Å) [NMo₆ octahedron].", "Formation energy: −0.185 eV per atom, from bcc Mo (space group Im-3m) and N₂ molecules.", "Magnetism: no moments. No lower state came from starting with parallel or opposed spins.", "Band gap (vdW-DF2): none, so it is a metal. The density of states at the Fermi level, averaged over about 0.1 eV, is 0.84 per eV per atom."]}, "run_times": {"this_calculation": ["VASP, vdW-DF2 single point, 10 runs: from 31 s (6 atoms, 75 k-points, spin-polarised, light settings) to 3.7 min (12 atoms, 144 k-points, spin-polarised, light settings) on 16 vCPUs, summing to 15 min.", "The learned potential PET-OMat, finite-difference Hessian to precondition DFT's relaxation, 2 runs (6 atoms): 8 s each on 4 vCPUs (AMD EPYC).", "VASP, vdW-DF2 relaxation, 2 runs (6 atoms, 5 steps): 2.2 min (245 k-points) and 3.6 min (600 k-points) on 16 vCPUs (AMD EPYC).", "VASP, vdW-DF2 single point with band energies (6 atoms, 600 k-points, bands at 163 k-points): 85 s on 16 vCPUs (AMD EPYC).", "Together these used 5.8 vCPU-hours."]}}